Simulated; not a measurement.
{"formula": "K4InCl5", "space_group": "C2/m", "property": "electric field gradients and quadrupole couplings", "method": {"name": "r²SCAN+rVV10", "program": "dft", "known_error": "In our tests on 74 crystals, 83 quadrupole couplings of various elements lay typically 10% from the measured ones, and within 25% four times in five, though small ones can be far off."}, "notes": ["The gradients are for atoms at rest. Vzz is the tensor's principal value of largest size. A coupling is the size of eQVzz/h, for the isotope's tabulated quadrupole moment Q (Stone, IAEA, INDC(NDS)-0833, 2021). A site's number counts its element's sites in the structure's order.", "Spin–orbit coupling is left out, which can move the gradients at and beside In. In our tests it moved some heavy elements' by next to nothing, and Bi's in Bi₂Se₃ by over half.", "The remaining notes are on the crystal's structure and ground state.", "The gap of a halide in r²SCAN+rVV10 is typically 25 to 35% too narrow, by our tests."], "caution": "Some of these results are doubtful; see the notes after them.", "values": {"sites": {"K1": {"Vzz_1e21_V_per_m2": 0.115, "asymmetry": 0.66, "isotope": "39K", "quadrupole_coupling_size_MHz": 0.167, "highest_NQR_line_MHz": 0.09}, "K2": {"Vzz_1e21_V_per_m2": -0.103, "asymmetry": 0.96, "isotope": "39K", "quadrupole_coupling_size_MHz": 0.151, "highest_NQR_line_MHz": 0.086}, "In": {"Vzz_1e21_V_per_m2": 0.5, "asymmetry": 0.78, "isotope": "115In", "quadrupole_coupling_size_MHz": 9.29, "highest_NQR_line_MHz": 1.47}, "Cl1": {"Vzz_1e21_V_per_m2": 0.041, "asymmetry": 0.54, "Vzz_axis": "towards a neighbouring K", "isotope": "35Cl", "quadrupole_coupling_size_MHz": 0.081, "highest_NQR_line_MHz": 0.042}, "Cl2": {"Vzz_1e21_V_per_m2": 1.28, "asymmetry": 0.06, "Vzz_axis": "along its bonds to In and K", "isotope": "35Cl", "quadrupole_coupling_size_MHz": 2.52, "highest_NQR_line_MHz": 1.26}, "Cl3": {"Vzz_1e21_V_per_m2": -1.21, "asymmetry": 0.38, "Vzz_axis": "towards a neighbouring K", "isotope": "35Cl", "quadrupole_coupling_size_MHz": 2.4, "highest_NQR_line_MHz": 1.23}}}, "structure": {"cell": {"a": 14.71, "b": 4.41, "c": 10.861, "beta": 119.71}, "sites": [["K", "4i", 0.2025, 0, 0.7984], ["K", "4i", 0.4024, 0, 0.6025], ["In", "2a", 0, 0, 0], ["Cl", "2c", 0, 0, 0.5], ["Cl", "4i", 0.2013, 0, 0.3047], ["Cl", "4i", 0.396, 0, 0.1024]], "relaxed_in": "r²SCAN+rVV10", "starting_structure": "a calculated one from the Alexandria database"}, "ground_state": {"method": "r²SCAN+rVV10", "program": "dft", "energy_above_hull_meV_per_atom": 33, "magnetic_order": "none"}, "notes_on_the_results": {"notes": ["By Löwdin's projections, Cl1's p orbital along the axis of Vzz holds 1.94 electrons, and the two across it 1.94 each on average; Cl2's p orbital along the axis of Vzz holds 1.87 electrons, and the two across it 1.93 each on average; Cl3's p orbital along the axis of Vzz holds 1.93 electrons, and the two across it 1.87 each on average. These counts move charge from anions to cations, so they compare only between sites with like neighbours, and to about 0.03 electron. In our tests an imbalance of under 0.2 electron followed the gradient poorly.", "Where the asymmetry is near 1, Vzz's sign and axis say little."]}, "run_times": {"this_property": ["r²SCAN+rVV10 single point with electric field gradients (10 atoms, 144 k-points): 7 s on 16 vCPUs (AMD EPYC).", "r²SCAN+rVV10 single point (10 atoms, 144 k-points): 7 s on 16 vCPUs (AMD EPYC).", "Together these used 3.7 vCPU-minutes."]}}